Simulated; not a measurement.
{"material": "Nb(110) on TiB(101) (FeB structure)", "family": "metal films on borides", "design": {"metal": "Nb(110)", "substrate": "TiB(101)"}, "interface": "Nb(110) on TiB(101) (FeB structure)", "metal_structure": "bcc", "model": "A clean film on a clean face, at 0 K. It is strained to a common cell with at least six of its atoms to a layer, and never to a smaller one or a multiple of that, even where the two lattices match, so it usually meets the face at many different sites. The work of adhesion is the work to part them, or twice the metal's surface energy if that is less. The contact angle follows from it by the Young–Dupré equation.", "method": "r²SCAN+rVV10 with PAW at 450 eV, in the DFT code. The learned potential PET-MAD searched for the face's reconstruction and the film's placing, and DFT relaxed the lowest that it found, with the ceramic's lower half held and the film's outer layers rigid. There is no dipole correction. Each material's crystal and surface energy, and an insulator's band edges, were calculated once beforehand, and aren't among this design's timed runs.", "check_against_measurements": {"summary": "The work of adhesion was compared with published wetting, mostly read at second hand (Samsonov 1973, Passerone 2006 and 2007, and others). Nearly all is of liquid drops, whose works were divided by 0.78, the median ratio of the liquids' measured tensions to the calculated surface energies. On 18 pairs, changes were 1.21 J/m² off, against 1.36 for predicting none. All 18 were calculated to wet fully, though 13 were measured at over 90°, perhaps on oxidised faces. Each value is then twice the metal's surface energy, whatever the substrate. With one disputed pair, Cu on TiB₂, the method is no better than predicting no change. The height is unchecked. Those pairs are all on TiB₂, ZrB₂ and HfB₂, so the other borides are unchecked, as are films of Sb, Bi and compounds.", "properties": {"work of adhesion": {"bar": "missed, with an error in a change of 1.21 J/m² where at most 0.45 was allowed, and 55% of signs right where 80% were needed", "least_change_taken_as_resolved": "1.3 J/m²"}}}, "caution": "Some of these results are doubtful; see the notes after them.", "work_of_adhesion_J_per_m2": 4.96, "work_to_part_J_per_m2": 5.29, "work_to_part_before_sides_relax_J_per_m2": 7.1, "work_to_part_by_PET_MAD_J_per_m2": 4.98, "given_back_as_sides_relax_J_per_m2": {"film": 1.32, "ceramic": 0.48}, "contact_angle_degrees": 0, "metal_surface_energy_J_per_m2": 2.48, "ceramic_surface_energy_mean_of_both_faces_J_per_m2": 3.3, "first_layer_above_highest_ceramic_atom_angstrom": 1.61, "first_layer_to_nearest_ceramic_atom": {"Nb–Ti": {"least_angstrom": 2.54, "mean_angstrom": 2.81, "film_atoms": 9, "film_atoms_near_the_least": 4, "near_means_within_angstrom": 0.35}, "Nb–B": {"least_angstrom": 2.33, "mean_angstrom": 2.44, "film_atoms": 9, "film_atoms_near_the_least": 9, "near_means_within_angstrom": 0.35}}, "in_the_top_angstrom_of_a_cell_of_the_bare_face": "1 Ti and 3 B", "area_angstrom2": 69.4, "film_principal_strains": [0.0667, -0.0582], "angle_as_laid_between_film_shortest_in_plane_bond_and_face_shortest_repeat_degrees": 35.5, "k_mesh": [4, 3, 1], "crystals": ["TiB is indexed in Pnma, with a = 6.091 Å, b = 3.044 Å, c = 4.550 Å, as DFT relaxed it. It started from the Crystallography Open Database's entry 9008946, which PET-MAD relaxed first."], "structure_relaxed_by_PET_MAD": {"cell_angstrom": [[-7.603, 3.044, 0.0], [0.0, -9.133, 0.0], [0.0, 0.0, 29.722]], "elements": ["Ti", "Ti", "Ti", "Ti", "Ti", "Ti", "Ti", "Ti", "Ti", "B", "B", "B", "B", "B", "B", "B", "B", "B", "B", "B", "B", "Ti", "Ti", "Ti", "Ti", "Ti", "Ti", "Ti", "Ti", "Ti", "Ti", "Ti", "Ti", "B", "B", "B", "B", "B", "B", "B", "B", "B", "B", "B", "B", "Ti", "Ti", "Ti", "Ti", "Ti", "Ti", "Ti", "Ti", "Ti", "Ti", "Ti", "Ti", "B", "B", "B", "B", "B", "B", "B", "B", "B", "B", "B", "B", "Ti", "Ti", "Ti", "Nb", "Nb", "Nb", "Nb", "Nb", "Nb", "Nb", "Nb", "Nb", "Nb", "Nb", "Nb", "Nb", "Nb", "Nb", "Nb", "Nb", "Nb", "Nb", "Nb", "Nb", "Nb", "Nb", "Nb", "Nb", "Nb", "Nb", "Nb", "Nb", "Nb", "Nb", "Nb", "Nb", "Nb", "Nb", "Nb"], "positions_angstrom": [[-2.769, -3.806, 5.5], [-2.769, -0.762, 5.5], [-2.769, -6.85, 5.5], [-0.435, -5.328, 5.898], [-0.435, -2.284, 5.898], [-0.435, -8.373, 5.898], [-4.921, -5.328, 6.732], [-4.921, -2.284, 6.732], [-4.921, 0.76, 6.732], [-6.701, -3.806, 7.024], [-6.701, -0.762, 7.024], [-6.701, 2.282, 7.024], [-2.59, -5.328, 7.208], [-2.59, -2.284, 7.208], [-2.59, 0.76, 7.208], [-3.426, -3.806, 7.711], [-3.426, -0.762, 7.711], [-3.426, -6.85, 7.711], [-6.94, -5.328, 7.935], [-6.94, -2.284, 7.935], [-6.94, 0.76, 7.935], [-1.108, -3.806, 8.189], [-1.108, -0.762, 8.189], [-1.108, -6.85, 8.189], [-5.55, -3.806, 9.075], [-5.55, -0.761, 9.075], [-5.55, -6.85, 9.075], [-3.172, -5.328, 9.488], [-3.172, -2.284, 9.488], [-3.172, 0.761, 9.488], [-0.033, -5.327, 10.375], [-0.033, -2.283, 10.375], [-0.033, -8.372, 10.375], [-1.802, -3.804, 10.639], [-1.802, -0.759, 10.639], [-1.802, -6.848, 10.64], [-5.308, -5.33, 10.85], [-5.308, -2.286, 10.849], [-5.308, 0.759, 10.849], [-6.142, -3.808, 11.354], [-6.142, -0.763, 11.354], [-6.141, 2.281, 11.355], [-2.051, -5.325, 11.581], [-2.052, -2.281, 11.582], [-2.052, 0.764, 11.582], [-3.815, -3.81, 11.846], [-3.815, -0.764, 11.844], [-3.814, -6.852, 11.848], [-0.722, -3.797, 12.755], [-0.718, -0.75, 12.753], [-0.722, -6.838, 12.757], [-5.894, -5.337, 13.117], [-5.898, -2.292, 13.112], [-5.894, 0.752, 13.117], [-2.793, -5.326, 14.073], [-2.789, -2.285, 14.065], [-2.787, 0.766, 14.066], [-4.518, -3.826, 14.299], [-4.513, -0.78, 14.285], [-4.507, -6.868, 14.308], [-0.525, -5.304, 14.523], [-0.512, -2.261, 14.512], [-0.516, -8.349, 14.51], [-1.309, -3.762, 15.054], [-1.308, -0.716, 15.048], [-1.317, -6.809, 15.064], [-4.806, -5.366, 15.23], [-4.813, -2.317, 15.205], [-4.789, 0.721, 15.222], [-6.588, -3.823, 15.337], [-6.567, -0.777, 15.347], [-6.571, 2.255, 15.333], [-5.815, 0.43, 17.503], [-3.479, -0.841, 16.525], [-8.587, 0.883, 16.866], [-6.003, -2.596, 17.482], [-3.564, -3.834, 16.569], [-1.081, -5.172, 16.894], [-5.915, -5.659, 17.509], [-3.493, -6.919, 16.613], [-0.988, -8.259, 16.891], [-5.262, 1.59, 19.68], [-2.831, 0.402, 19.307], [-0.323, -0.691, 19.493], [-7.179, -0.918, 19.582], [-4.466, -1.811, 19.46], [-2.045, -3.018, 19.406], [-6.216, -4.272, 19.714], [-3.602, -5.255, 19.369], [-1.19, -6.473, 19.445], [-4.95, -0.238, 21.892], [-2.416, -1.253, 21.892], [-7.484, 0.776, 21.892], [-6.64, -2.606, 21.892], [-4.106, -3.621, 21.892], [-1.571, -4.636, 21.892], [-5.795, -5.988, 21.892], [-3.261, -7.003, 21.892], [-0.726, -8.018, 21.892], [-5.373, 1.453, 24.222], [-2.838, 0.438, 24.222], [-0.304, -0.576, 24.222], [-7.062, -0.915, 24.222], [-4.528, -1.93, 24.222], [-1.994, -2.944, 24.222], [-6.217, -4.297, 24.222], [-3.683, -5.312, 24.222], [-1.149, -6.327, 24.222]]}, "structure_relaxed_by_DFT": {"cell_angstrom": [[-7.603, 3.044, 0.0], [0.0, -9.133, 0.0], [0.0, 0.0, 29.722]], "elements": ["Ti", "Ti", "Ti", "Ti", "Ti", "Ti", "Ti", "Ti", "Ti", "B", "B", "B", "B", "B", "B", "B", "B", "B", "B", "B", "B", "Ti", "Ti", "Ti", "Ti", "Ti", "Ti", "Ti", "Ti", "Ti", "Ti", "Ti", "Ti", "B", "B", "B", "B", "B", "B", "B", "B", "B", "B", "B", "B", "Ti", "Ti", "Ti", "Ti", "Ti", "Ti", "Ti", "Ti", "Ti", "Ti", "Ti", "Ti", "B", "B", "B", "B", "B", "B", "B", "B", "B", "B", "B", "B", "Ti", "Ti", "Ti", "Nb", "Nb", "Nb", "Nb", "Nb", "Nb", "Nb", "Nb", "Nb", "Nb", "Nb", "Nb", "Nb", "Nb", "Nb", "Nb", "Nb", "Nb", "Nb", "Nb", "Nb", "Nb", "Nb", "Nb", "Nb", "Nb", "Nb", "Nb", "Nb", "Nb", "Nb", "Nb", "Nb", "Nb", "Nb", "Nb"], "positions_angstrom": [[-2.769, -3.806, 5.5], [-2.769, -0.762, 5.5], [-2.769, -6.85, 5.5], [-0.435, -5.328, 5.898], [-0.435, -2.284, 5.898], [-0.435, -8.373, 5.898], [-4.921, -5.328, 6.732], [-4.921, -2.284, 6.732], [-4.921, 0.76, 6.732], [-6.701, -3.806, 7.024], [-6.701, -0.762, 7.024], [-6.701, 2.282, 7.024], [-2.59, -5.328, 7.208], [-2.59, -2.284, 7.208], [-2.59, 0.76, 7.208], [-3.426, -3.806, 7.711], [-3.426, -0.762, 7.711], [-3.426, -6.85, 7.711], [-6.94, -5.328, 7.935], [-6.94, -2.284, 7.935], [-6.94, 0.76, 7.935], [-1.108, -3.806, 8.189], [-1.108, -0.762, 8.189], [-1.108, -6.85, 8.189], [-5.55, -3.806, 9.075], [-5.55, -0.761, 9.075], [-5.55, -6.85, 9.075], [-3.172, -5.328, 9.488], [-3.172, -2.284, 9.488], [-3.172, 0.761, 9.488], [-0.033, -5.327, 10.375], [-0.033, -2.283, 10.375], [-0.033, -8.372, 10.375], [-1.805, -3.804, 10.637], [-1.806, -0.76, 10.637], [-1.805, -6.848, 10.638], [-5.308, -5.33, 10.843], [-5.308, -2.285, 10.844], [-5.308, 0.76, 10.844], [-6.146, -3.807, 11.35], [-6.146, -0.762, 11.349], [-6.144, 2.282, 11.351], [-2.054, -5.325, 11.58], [-2.055, -2.28, 11.58], [-2.053, 0.764, 11.58], [-3.812, -3.809, 11.844], [-3.813, -0.762, 11.842], [-3.811, -6.851, 11.846], [-0.704, -3.797, 12.723], [-0.702, -0.75, 12.722], [-0.703, -6.842, 12.726], [-5.888, -5.332, 13.109], [-5.896, -2.288, 13.107], [-5.888, 0.754, 13.11], [-2.769, -5.322, 14.045], [-2.767, -2.282, 14.042], [-2.762, 0.769, 14.049], [-4.504, -3.818, 14.274], [-4.5, -0.776, 14.274], [-4.489, -6.864, 14.288], [-0.487, -5.302, 14.5], [-0.478, -2.26, 14.488], [-0.48, -8.35, 14.49], [-1.282, -3.762, 15.023], [-1.27, -0.715, 15.01], [-1.281, -6.806, 15.033], [-4.784, -5.356, 15.208], [-4.796, -2.308, 15.19], [-4.766, 0.729, 15.211], [-6.549, -3.814, 15.343], [-6.537, -0.765, 15.344], [-6.535, 2.269, 15.341], [-5.831, 0.436, 17.493], [-3.446, -0.833, 16.495], [-8.581, 0.879, 16.834], [-6.037, -2.571, 17.498], [-3.525, -3.818, 16.512], [-1.07, -5.175, 16.865], [-5.908, -5.648, 17.507], [-3.453, -6.9, 16.56], [-0.982, -8.267, 16.86], [-5.276, 1.577, 19.638], [-2.82, 0.402, 19.272], [-0.322, -0.694, 19.469], [-7.181, -0.897, 19.564], [-4.461, -1.843, 19.414], [-2.033, -3.017, 19.362], [-6.223, -4.29, 19.665], [-3.598, -5.264, 19.326], [-1.187, -6.471, 19.43], [-4.957, -0.246, 21.818], [-2.422, -1.26, 21.818], [-7.491, 0.769, 21.818], [-6.646, -2.613, 21.818], [-4.112, -3.628, 21.818], [-1.578, -4.643, 21.818], [-5.802, -5.996, 21.818], [-3.267, -7.011, 21.818], [-0.733, -8.025, 21.818], [-5.379, 1.446, 24.148], [-2.845, 0.431, 24.148], [-0.311, -0.584, 24.148], [-7.069, -0.922, 24.148], [-4.534, -1.937, 24.148], [-2.0, -2.952, 24.148], [-6.224, -4.305, 24.148], [-3.69, -5.319, 24.148], [-1.155, -6.334, 24.148]]}, "work_of_adhesion_is_capped": "The calculated work to part is larger than the metal's own work of cohesion, so the work of adhesion is the latter. The work to part is the interface's, and a margin of under about 0.1 J/m² doesn't settle which would break first.", "notes_on_the_results": {"warnings": ["The first layer's atoms have moved sideways against one another by 0.7 Å in rms, so that layer has turned or rearranged under the rest of the film, and the results are for that structure. In PET-MAD this placing takes 4.98 J/m² to part, against a median of 4.98 for all 16."]}, "run_times": ["search of a film's placings with PET-MAD (108 atoms): 134 s on 16 vCPUs (AMD EPYC).", "r²SCAN+rVV10 relaxation of a slab, 5 runs (36 to 108 atoms): 45 to 386 s each on 16 vCPUs (AMD EPYC, Intel Xeon)."]}